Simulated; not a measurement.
{"formula": "KLi4NbO5", "space_group": "P-1", "property": "point defect", "of": {"defect": "interstitial H"}, "method": {"name": "r²SCAN supercell at one k-point, searched from several starting structures in PBEsol, corrected for its size, and set against HSE06's band edges", "program": "VASP 6.6.1, with our DFT code for the band edges and the permittivity, and pydefect 0.10.1 for the correction", "known_error": "Hydrogen's levels were 0.07 eV from measured ones on average in eight semiconductors, though in wide gaps it came out deep where a shallow state is also seen; formation energies were 0.5 eV off for Schottky and Frenkel pairs, nearly all in halides, and a like calculation of neutral oxygen vacancies was 0.8 eV off."}, "notes": ["Charges from +1 to −3 were calculated, in a supercell of 88 atoms whose images lie 10.3 Å apart. There, at one mean-value k-point, away from Γ, VASP relaxed 17 defect structures with PBEsol, and then, with r²SCAN, the best at each charge that the defect held. A relaxation stops, often at its first step in the second functional, once it is predicted to gain under 4 meV more in the first or 8 meV in the second, and that gain is counted. One that runs out of steps may have up to 50 meV left. The size correction (after Kumagai and Oba) uses a static permittivity of 9.7 to 13.5 by axis.", "A charge more negative than −1 would be unusual for this defect, and isn't counted. Its last electrons may be trapped on the host's atoms beside it. Whether a charge more negative than −1 is stable isn't known, since that turns on an energy that this method can't give.", "Only its likeliest places were calculated, so a lower one may have been missed. Only the nearest neighbours are listed, so longer bonds may be left out. In such a compound of Nb, HSE06's gap may be too wide as well as too narrow, and the levels' depths err with it. The edges' error also passes into the formation energies of charged states, and of those with a shallow or localised carrier.", "The remaining notes are on the crystal's structure and ground state.", "In a wide-gap oxide of Ti, V, Nb, Ta, Mo or W, the gap in r²SCAN is typically 0 to 15% below the measured edge of absorption, by our tests."], "caution": "Some of these results are doubtful; see the notes after them.", "values": {"host_band_gap_eV": 5.59, "stable_charges": [1, -1], "further_charges_may_be_stable": true, "transition_levels": [{"charges": "+1/-1", "above_valence_band_eV": 3.86, "below_conduction_band_eV": 1.73}], "formation_energy_with_fermi_level_at_valence_band_top_eV": {"+1": -1.64, "0": 2.61, "-1": 6.09}, "formation_energy_with_fermi_level_in_mid_gap_eV": 1.16, "growth_for_these_energies": {"favours_the_defect": "most", "chemical_potentials_from_elements_at_0_K_eV": {"H": -0.71}, "in_equilibrium_with": ["H₂ gas at 1000 K and 1 bar"]}, "capture_of_a_carrier": {"charge_before": -1, "captures": "hole", "zero_phonon_line_eV": 3.48, "relaxation_energy_eV": 2.27, "mean_phonon_energy_meV": 40, "huang_rhys_factor": 57.3, "classical_barrier_to_nonradiative_capture_eV": 0.16, "emission_peak_if_radiative_eV": 1.22, "emission_width_at_300_K_eV": 0.88}}, "structure": {"cell": {"a": 5.774, "b": 5.886, "c": 8.212, "alpha": 88.22, "beta": 79.08, "gamma": 60.74}, "sites": [["K", "2i", 0.1139, 0.237, 0.0829], ["Li", "2i", 0.0952, 0.6107, 0.4159], ["Li", "2i", 0.1603, -0.0018, 0.3788], ["Li", "2i", 0.3859, 0.6637, 0.1142], ["Li", "2i", 0.4079, 0.3956, 0.602], ["Nb", "2i", 0.3558, 0.9396, 0.6988], ["O", "2i", 0.0221, 0.8158, 0.2257], ["O", "2i", 0.2408, 0.7562, 0.553], ["O", "2i", 0.2799, 0.2351, 0.4659], ["O", "2i", 0.424, 0.7125, 0.869], ["O", "2i", 0.474, 0.1649, 0.7785]], "relaxed_in": "r²SCAN", "starting_structure": "a calculated one from the Materials Project"}, "ground_state": {"method": "r²SCAN", "program": "our DFT code", "energy_above_hull_meV_per_atom": 0, "magnetic_order": "none"}, "notes_on_the_results": {"notes": ["Aligned by the mean electrostatic potential, HSE06's valence-band top lies 0.75 eV below r²SCAN's, and its conduction-band bottom 0.38 eV above r²SCAN's, whose gap is 4.46 eV with the supercell's settings. Unless it is said below, a deep level stays put while those edges move, so its depth changes by that edge's shift.", "The level (+1/−1) takes more than one electron at once (negative U), and there the charge 0 lies 0.38 eV higher.", "At a charge of +1, it has 1 O at 0.97 Å. At a charge of −1, it has 1 Li at 1.81 Å, 1 Nb at 1.92 Å and 1 K at 2.28 Å. At a charge of −2, with one unpaired electron and 77% of the atoms' spin on one Nb, it has 2 Li at 1.72 to 2.28 Å, 1 Nb at 1.91 Å and 1 K at 2.31 Å.", "At a charge of −1 the defect can capture a hole from the valence-band top, which frees 3.48 eV. The atoms then move, by 6.4 amu^½ Å in mass-weighted distance, and give 2.27 eV to phonons, so the emission peaks at 1.22 eV. Of that relaxation, 0.42 eV is the correction for the cell's size, mostly for the ions' polarisation beyond it. The motion and its forces are only those within the cell. By the forces that set off that motion, the phonons' mean energy is 40 meV, and so the Huang–Rhys factor is 57. That makes the band 0.71 eV wide at half its height in the cold, and 0.88 eV at 300 K. The two states' parabolas cross 0.16 eV up, which is the classical barrier to capture without light. Any error in HSE06's gap passes into these energies. This capture is at the level (0/−1), 3.48 eV above the valence-band top and 2.11 eV below the conduction-band bottom. That isn't among the levels above, since the state at a charge of 0 misses being stable by 0.38 eV where it comes nearest. In that state, with one unpaired electron and 83% of the atoms' spin on one Nb, it has 1 O at 0.97 Å. Stiff modes rule the phonons' mean energy, so the Huang–Rhys factor is a lower bound. The hole is taken from its band's edge, though by this method it first traps itself in this crystal, by 0.76 eV, which would lower the zero-phonon line by as much. In our tests in GaN, this method's emission peaks were 0.15 to 0.9 eV too low.", "These numbers aren't settled, and are only for information. With the Fermi level at the valence-band top, the formation energy came out at 11.38 eV at a charge of −2 and 18.93 eV at −3. Counted from the valence-band top, the runs put the level (−1/−2) at 5.29 eV.", "H₂ is taken as no richer than at 1000 K and 1 bar, and all else is at 0 K. Steam and hydrogen's other gaseous compounds are counted only as solids at 0 K, so in a crystal that hydrogen reduces easily the true formation energy is higher. With the Fermi level less than 1.64 eV above the valence-band top its energy is below zero, so it would form until it had pushed the Fermi level back."]}, "run_times": {"this_property": ["Our DFT code, r²SCAN single point (22 atoms, 48 k-points): 10 s on 4 vCPUs (AMD EPYC).", "Our DFT code, HSE06 single point with band energies (22 atoms, 24 k-points, bands at 5 k-points): 2.1 min on 16 vCPUs (AMD EPYC).", "Our DFT code, r²SCAN single point with band energies (22 atoms, 75 k-points, bands at 4 k-points): 7 s on 16 vCPUs (AMD EPYC).", "Our DFT code, r²SCAN DFPT Γ-point phonons, permittivity and Born charges with their ground state (22 atoms, 48 k-points, further k-points of its own for the field's response): 42 s on 16 vCPUs (AMD EPYC).", "pydefect, finite-size charge corrections, 20 runs: 2 to 3 s each on 4 vCPUs, summing to 48 s.", "Its runs, timed or not, include those on the perfect crystal, and any on an element, but not those behind its hull of competing phases."]}}